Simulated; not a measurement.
{"step": "Al(N(CH3)2)3* → Al(N(CH3)2)2* + N(CH3)2*", "covered_by": "Me-amd*, 4 in the cell, or 2.0 a nm²", "abbreviations": {"Me-amd": "N,N'-dimethylacetamidinate, C4H9N2"}, "face": "Al₃Sc(111)", "about": "Part of a network of reactions for the thermal atomic layer deposition of Al3Sc on itself. The slab was cut from the crystal at rev-vdW-DF2's lattice (a = 4.094 Å), and is 7.3 Å thick, with its lowest 50% of atoms held and Al and Sc outermost. In rev-vdW-DF2 it had the lowest surface energy of 9 endings of 5 low-index faces that aren't polar, each in its smallest cell, at chemical potentials midway between those of the film's equilibria with its two neighbouring solids. In rev-vdW-DF2's tests of this slab with Cl, CO and an adatom, a finer k-mesh than the energies' moved an energy of adsorption by up to 0.03 eV (2.3%), a wider cell (where the site was the same) by 0.04 eV (2.8%), and more held layers by 0.11 eV (7.6%), where the percentages are of those energies' mean size.", "method": "Plane-wave PAW DFT in our DFT code. rev-vdW-DF2 made the structures and vibrations, from starts that learned potentials proposed, and r²SCAN+rVV10, optB88-vdW and RPBE are single points on those structures. optB88-vdW is close kin to rev-vdW-DF2, so their agreement shows little. RPBE has no dispersion, so it binds large fragments too weakly, to the slab and to each other. A star marks what is adsorbed. Energies are electronic, with no zero-point energy unless they say so. PET-MAD ran with D3 dispersion. The slab is Al84Sc28, with its lowest 56 atoms held, in a cell of 2.03 nm² by 25 Å, with a dipole correction. Its k-mesh is 2×2 shifted for structures and 2×2 shifted for energies, which are extrapolated from a Gaussian smearing of 0.2 eV. Each energy had a search for lower electronic states. rev-vdW-DF2's also tested for a magnet, and the other methods have spin only where it found one. In a bond or a structure the slab's atoms are marked (s) and the layer's (l), and z is from the slab's highest atom under the layer alone. Atoms count as bonded within 1.22 times the sum of their covalent radii plus 0.1 Å, and hollows of different stacking aren't told apart. Wavenumbers are with the slab held still, so by the reduced mass the stretch of a bond to one of its atoms is too low, by up to about half where that atom is much the lighter. The layer is held still too, so the stretch of a heavy atom's bond to one of its light atoms can be several times too low. The layer's copies are spectators, and whatever the equation names is added to them. Every structure has that same count, which stay whole on the slab but are arranged anew, and its energy is taken against the layer alone, as its own search arranged it, which needn't be the lowest way. What is added can squeeze the spectators into the rest of a small cell, which can cost more than on a wide face at this coverage. Only a metal atom that is added, bare or in a complex, may bond to spectators, and not if one of its ligands is their like. Any other bond to one counts as another species, and so as another step. Whether such a layer would form, or last at a process's temperature, isn't tested here. Each reactant and product is at its lowest found, in a cell of its own with the whole layer. But Al(N(CH3)2)3* was sought by landing the free molecule, so a lower form may lie behind a barrier. A path may pass through such a form, and the values still count from the given one.", "the_layer_alone_in_rev-vdW-DF2": {"copies_by_their_bonds": {"C to 1 Al and 1 Sc; N to 1 Al and 1 Sc (×2)": 3, "N to 1 Al; N to 1 Sc": 1}}, "search": "The learned potential PET-MAD began 18 scans and 40 guesses with the bonds half made, tried tops in 64 further arrangements of the spectators, and refined the lowest. DFT tried 2 of its lowest paths, and a lower one may exist. Moves between sites, of the spectators too, are taken to be faster than the step.", "known_errors": ["Against 15 barriers of small molecules on Ru, Rh, Ir and NiAl, derived from measurements (three are those of functionals that match molecular beams, one of them RPBE), the mean absolute error was 0.41 eV (46% of the mean size) in rev-vdW-DF2, 0.50 (55%) in r²SCAN+rVV10, 0.35 (39%) in optB88-vdW and 0.16 (18%) in RPBE. On average rev-vdW-DF2 put the 7 from the gas 0.56 eV (77%) too low, the 5 splittings on the surface 0.29 eV (31%) too low and the 3 recombinations 0.28 eV (22%) too high. In rev-vdW-DF2, 29 differences between them of over 0.2 eV (0.87 on average) were 58% off, and 86% had the right sign. So rev-vdW-DF2 missed our pass mark (0.2 eV and 25%, with differences under 50% off and 85% right in sign). RPBE met it. Trends between faces are barely tested. No measured case had a halogen, a precursor or a large ligand, or was on Mo or a silicide.", "In all 26 whole reactions that were checked against tabulated enthalpies (of metal halides, carbonyls and RuO₄), all four methods put the way from the gaseous precursor to the film too far uphill, by a mean 1.6 to 1.9 eV a molecule (47% to 57% of the mean size). Their spread doesn't show this error, and how it's shared among the steps is unknown.", "That check is of clean faces. Among spectators only two values were checked, water's binding among O on Ru and CO's barrier to burning among O on Rh (with 0.44 of a layer, against the measured 0.5), and the mean absolute error was 0.18 eV (20% of the mean size) in rev-vdW-DF2, 0.33 (37%) in r²SCAN+rVV10, 0.18 (21%) in optB88-vdW and 0.27 (30%) in RPBE. These are too few for a pass.", "A lower arrangement may exist. A fragment that is no step's reactant has seldom had such a start.", "Of 161 random states and tops on covered faces, a search twice as long from another seed found one lower by over 0.1 eV for 29 (18%), by 1.12 eV at most, and only a higher one for 25. It found one for 1 of the 2 that had none.", "In 14 random cases with no spin in the narrower cells, VASP's r²SCAN+rVV10 gave the saddles' heights over their two ends within 0.008 eV of this program's on average (1.0% of their mean size), and 0.04 eV at worst."], "outcome": "The top is a saddle that was converged on DFT's forces, with a negative curvature along its mode. DFT relaxations from its two sides gave the structures before and after it. Those could stop at 0.05 eV/Å, so either may be a shelf and no true minimum.", "top_above_the_reactants_eV": {"covered": {"rev-vdW-DF2": 0.69, "r²SCAN+rVV10": 0.71, "optB88-vdW": 0.76, "RPBE": 0.77, "range": "0.08 eV, 11% of their mean size (0.07 eV without RPBE)"}, "clean": {"rev-vdW-DF2": 0.49, "r²SCAN+rVV10": 0.51, "optB88-vdW": 0.54, "RPBE": 0.57}}, "top_above_the_free_molecule_eV": {"covered": {"rev-vdW-DF2": -0.87, "r²SCAN+rVV10": -0.97, "optB88-vdW": -1.04, "RPBE": 2.0, "range": "3.04 eV, 249% of their mean size (0.17 eV without RPBE)", "signs": "differ, but only by RPBE's"}, "clean": {"rev-vdW-DF2": -1.54, "r²SCAN+rVV10": -1.62, "optB88-vdW": -1.59, "RPBE": 0.25}}, "rise_of_the_top_from_the_clean_face_eV": {"rev-vdW-DF2": 0.67, "r²SCAN+rVV10": 0.65, "optB88-vdW": 0.56, "RPBE": 1.76, "range": "1.20 eV, 132% of their mean size (0.11 eV without RPBE)", "signs": "agree"}, "entrance": "PET-MAD pressed the molecule through the layer onto the slab and lifted it off in several ways, and DFT relaxed only the highest point of the lowest one or two, with the height of its centre held and springs that keep its bonds from stretching far, which can raise it. A point whose layer then moved by over 0.8 Å is passed over, so the easiest way in may be lower. It lay 6.1 Å from the slab, and at -0.11 eV against the free molecule in rev-vdW-DF2. So no clear barrier over the gas was seen, but the potential may hide one further in. The layer moved by up to 0.4 Å in that relaxation, so a point further in may lie higher.", "rates": {"about": "By transition-state theory, at kT/h over the highest in free energy of the top and the two sides, with no tunnelling, diffusion or count of equivalent paths. Where two fragments meet, a constant is per site, and is to be multiplied by both coverages. The adsorbate's atoms vibrate harmonically on a rigid slab, with imaginary modes and those under 50 cm⁻¹ raised to that, which understates the entropy of what is loosely bound. They leave out the layer's own vibrations and the entropy of its arrangements. The products apart have no energy here, so no rise to them is counted.", "°C": [200, 300, 400], "forward": {"rev-vdW-DF2_zero_point_change_to_the_top_eV": -0.05, "rev-vdW-DF2_prefactor_over_the_top_at_300_°C_per_s": "8.2e+12", "log10_rate_constant_per_s": {"rev-vdW-DF2": [6.0, 7.3, 8.1], "r²SCAN+rVV10": [5.9, 7.1, 8.0], "optB88-vdW": [5.3, 6.7, 7.6], "RPBE": [5.2, 6.6, 7.6], "range": [0.8, 0.7, 0.5], "range_without_RPBE": [0.7, 0.6, 0.5]}}, "from_the_gas": {"about": "Of an ideal gas that is trapped at every collision, and then either leaves or takes this step, on 15 sites a nm². It assumes a free way to where the path begins, which may be a ready hole in the layer, so the real chance may be orders of magnitude lower.", "collisions_per_site_and_s_at_10_Pa": [6400.0, 5800.0, 5400.0], "log10_chance_per_collision_if_the_way_in_is_free": {"rev-vdW-DF2": [0.0, -0.1, -0.4], "r²SCAN+rVV10": [0.0, 0.0, -0.1], "optB88-vdW": [0.0, 0.0, 0.0], "RPBE": [-28.2, -24.4, -21.7], "range": [28.2, 24.4, 21.7], "range_without_RPBE": [0.0, 0.1, 0.4]}}}, "in_rev-vdW-DF2": {"apart": {"Al(N(CH3)2)3*": "Al to 2 Al and 1 Sc; N to 1 Sc; N to 1 Al"}, "along_the_path": {"before": {"eV_against_the_top_on_the_structures_mesh": -0.7, "parting_Al1–N24_Å": 1.95, "bonded": "Al to 2 Al and 1 Sc; N to 1 Sc; N to 1 Al"}, "top": {"eV_against_the_top_on_the_structures_mesh": 0.0, "parting_Al1–N24_Å": 2.8, "bonded": "Al to 2 Al and 1 Sc; N to 1 Sc; C to 1 Sc; N to 1 Al and 1 Sc"}, "after": {"eV_against_the_top_on_the_structures_mesh": -0.02, "parting_Al1–N24_Å": 3.21, "bonded": "Al to 2 Al and 1 Sc; N to 1 Sc; C to 1 Sc; H to 1 Sc; N to 1 Al and 1 Sc"}}, "at_the_top": {"bonds_to_the_slab_Å": {"Al1–Al(s)": [2.65, 2.81], "Al1–Sc(s)": [2.86], "N6–Sc(s)": [2.47], "C20–Sc(s)": [2.72], "N24–Al(s)": [2.01], "N24–Sc(s)": [2.45]}, "own_bonds_Å": {"Al1–N6": 1.89, "C2–N6": 1.47, "N6–C7": 1.47, "Al1–N15": 1.81, "C11–N15": 1.45, "N15–C16": 1.45, "C20–N24": 1.45, "N24–C25": 1.47}, "bader_charge_e": -1.31, "bader_charges_e": {"Al1": 1.23, "C2": 0.32, "N6": -1.39, "C7": 0.3, "C11": 0.35, "N15": -1.39, "C16": 0.36, "C20": 0.29, "N24": -1.4, "C25": 0.3}, "work_function_eV": {"the_layer_alone": 3.23, "with_it": 3.06}, "wavenumbers_cm-1": "68i 64 76 80 98 104 135 137 147 158 175 181 192 209 215 227 238 249 255 264 279 295 307 342 359 379 407 514 541 627 914 916 976 1025 1038 1057 1071 1080 1084 1102 1115 1122 1124 1131 1164 1191 1205 1252 1361 1378 1382 1390 1403 1405 1407 1412 1415 1418 1424 1431 1433 1439 1445 1448 1464 1473 2605 2815 2834 2834 2841 2854 2856 2860 2878 2895 2902 2956 2957 2960 3003 3004 3021 3042", "to_the_nearest_spectators_Å": ["H8–H(l) 1.98", "H10–H(l) 2.04", "H28–H(l) 2.05"], "structure_Å": "Al1 0.00 0.00 1.99; C2 0.86 2.73 2.80; H3 0.62 3.80 2.61; H4 1.84 2.53 2.33; H5 0.97 2.60 3.90; N6 -0.18 1.87 2.25; C7 -1.44 2.19 2.94; H8 -1.68 3.26 2.80; H9 -1.37 2.00 4.03; H10 -2.27 1.61 2.53; C11 -0.50 -2.35 3.59; H12 -0.68 -2.75 2.57; H13 0.28 -2.97 4.07; H14 -1.44 -2.49 4.17; N15 -0.12 -0.95 3.52; C16 0.13 -0.40 4.84; H17 0.43 0.65 4.77; H18 -0.78 -0.46 5.48; H19 0.93 -0.95 5.37; C20 2.64 -2.03 2.18; H21 3.55 -2.66 1.93; H22 1.76 -2.62 1.90; H23 2.66 -1.94 3.28; N24 2.67 -0.73 1.54; C25 3.37 0.20 2.43; H26 4.41 -0.11 2.63; H27 2.84 0.27 3.40; H28 3.40 1.20 1.98; Sc(s) -0.34 1.78 -0.22; Al(s) -1.02 -1.08 -0.21; Al(s) 1.81 -0.06 -0.15; Sc(s) 3.93 -1.88 -0.22; H(l) -2.02 5.12 2.23; H(l) -3.83 0.55 3.32; H(l) 5.18 2.20 2.13"}}, "notes": ["In RPBE the reactant lies above the free molecule at this structure, so barriers and rates from that state mean little there."], "run_times": ["a search for a fragment's layers with the learned potential PET-MAD (247 atoms): 7,625 s on 16 vCPUs (AMD EPYC).", "anneals by molecular dynamics, and relaxations with a learned potential, and not DFT (172 atoms): 114 s on one shared H100.", "relaxations with a learned potential, and not DFT (172 atoms): 2 s on one shared H100.", "rev-vdW-DF2 relaxation of a slab in our DFT code, 4 runs (172 atoms): 374 to 449 s each on 16 vCPUs (AMD EPYC).", "rev-vdW-DF2 single point on a slab in our DFT code, with a search for lower electronic states, 4 runs (172 to 200 atoms): 39 to 215 s each on 16 vCPUs (AMD EPYC).", "a search for a fragment's poses with the learned potential PET-MAD (140 atoms): 1,860 s on 16 vCPUs (Intel Xeon).", "a search for a step's saddles with the learned potential PET-MAD, 2 runs (140 to 200 atoms): 808 to 2,222 s each on 16 vCPUs (AMD EPYC).", "a search for a fragment's poses among spectators with the learned potential PET-MAD (200 atoms): 2,228 s on 16 vCPUs (AMD EPYC).", "rev-vdW-DF2 search for a saddle and its ends in our DFT code, with the learned potential PET-MAD choosing the steps (200 atoms): 2,825 s on 16 vCPUs (Intel Xeon).", "r²SCAN+rVV10 single point on a slab in our DFT code, with a search for lower electronic states, 2 runs (172 to 200 atoms): 187 to 272 s each on 16 vCPUs (Intel Xeon).", "optB88-vdW single point on a slab in our DFT code, with a search for lower electronic states, 2 runs (172 to 200 atoms): 51 to 55 s each on 16 vCPUs (AMD EPYC).", "RPBE single point on a slab in our DFT code, with a search for lower electronic states, 2 runs (172 to 200 atoms): 34 to 35 s each on 16 vCPUs (AMD EPYC).", "rev-vdW-DF2 force constants of an adsorbate by finite differences in our DFT code, 5 runs (200 atoms): 736 to 1,924 s each on 16 vCPUs (AMD EPYC, Intel Xeon)."]}